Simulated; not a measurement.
{"formula": "Y9Mg4Pt", "space_group": "P6_3/mmc", "property": "electric field gradients and quadrupole couplings", "method": {"name": "r²SCAN", "program": "our DFT code", "known_error": "In our tests on 74 crystals, none a known magnet or with a U, 83 quadrupole couplings lay typically 10% from the measured ones, but small ones can be far off, and in four salts with nearly degenerate d orbitals Fe's Mössbauer splittings were mostly 1.6 to 3 times too large."}, "notes": ["The gradients are for atoms at rest. Vzz is the tensor's principal value of largest size. A coupling is the size of eQVzz/h, for the isotope's tabulated quadrupole moment Q (Stone, IAEA, INDC(NDS)-0833, 2021). A site's number counts its element's sites in the structure's order. The gradients are calculated with harder PAW data than usual, which can change the gradients at elements other than Pt by about a tenth.", "Spin–orbit coupling is left out, which can move the gradients at and beside Pt. In our tests it moved some heavy elements' by next to nothing, and Bi's in Bi₂Se₃ by over half.", "The gradient at Pt is what is left of large parts that cancel. In our repeats of gradients over 0.3 × 10²¹ V/m² that passed our other checks, our DFT code's and VASP's sizes differed by over a quarter at 3 of 36 sites of Pd and 12 of 55 of Pt.", "The gradients are those of the magnetic state, whose order, uneven filling of the orbitals or slight distortion can give a site a gradient or an asymmetry that the structure's symmetry forbids. Where it makes a site's atoms differ, the largest is given. An NQR line leaves out the hyperfine field of that order, which would split it."], "caution": "Some of these results are doubtful; see the notes after them.", "values": {"sites": {"Y1": {"Vzz_1e21_V_per_m2": -1.5, "asymmetry": 0.32}, "Y2": {"Vzz_1e21_V_per_m2": -4.79, "asymmetry": 0.31}, "Mg1": {"Vzz_1e21_V_per_m2": -0.22, "asymmetry": 0.0, "isotope": "25Mg", "quadrupole_coupling_size_MHz": 1.06, "highest_NQR_line_MHz": 0.319}, "Mg2": {"Vzz_1e21_V_per_m2": -0.03}}}, "structure": {"cell": {"a": 9.785, "c": 9.772}, "sites": [["Y", "6h", 0.5433, 0.0866, 0.25], ["Y", "12k", 0.2076, 0.4152, 0.0587], ["Mg", "2a", 0, 0, 0], ["Mg", "6h", 0.8925, 0.785, 0.25], ["Pt", "2c", "1/3", "2/3", 0.25]], "relaxed_in": "r²SCAN", "starting_structure": "a guess, made by putting other elements into another crystal's structure, and relaxing or resizing it with learned potentials"}, "ground_state": {"method": "r²SCAN", "program": "our DFT code", "energy_above_hull_meV_per_atom": 0, "magnetic_order": "ferromagnetic", "kind_of_order_is_decided_in_this_method": false}, "notes_on_the_results": {"notes": ["By Löwdin's projections, Pt's d orbitals hold 8.96 electrons, and dxy + dx²−y² − (dxz + dyz)/2 − dz² is +0.02, with z along the axis of Vzz. These counts move charge from anions to cations, so they compare only between sites with like neighbours, and to about 0.03 electron. A positive imbalance makes Vzz more positive, but uneven p orbitals, which aren't counted, often outweigh it.", "At Y1, Y2, Mg1 and Mg2, a coarser mesh of k-points may change the gradient by up to a quarter, or by 0.04 × 10²¹ V/m² where it is small.", "At Mg2 the asymmetry comes out as 0.81, and 25Mg's coupling and highest NQR line as 0.135 and 0.037 MHz. Only Vzz is given as a value, and it shows only that the gradient is near zero, since in a metal so small a one may be mostly the k-mesh's noise.", "Where the asymmetry is near 1, Vzz's sign and axis say little.", "The remaining notes are on the crystal's structure and ground state.", "The magnetic order is undecided, since a rougher run with opposed spins, which are slight within the atomic spheres, ended near or below parallel spins and wasn't followed up. DFT often gives a metal weak moments that the real one lacks, so this one's may not be real."]}, "run_times": {"this_property": ["Our DFT code, r²SCAN single point with electric field gradients (28 atoms, 162 k-points, spin-polarised, 800 eV cutoff): 10 min on 16 vCPUs (Intel Xeon).", "Our DFT code, r²SCAN single point with electric field gradients (28 atoms, 5×5×5 k-mesh, spin-polarised, 800 eV cutoff): 2.3 min on 32 vCPUs (AMD EPYC).", "Our DFT code, r²SCAN single point (28 atoms, 5×5×5 k-mesh, spin-polarised): 3.0 min on 16 vCPUs (Intel Xeon).", "Together these used 4.8 vCPU-hours."]}}